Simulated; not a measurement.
{"material": "RhPb₂ on AlGaAs₂(001)", "family": "metallic compounds on III–V and II–VI semiconductors", "design": {"semiconductor": "AlGaAs2", "face": "(001)", "contact": "RhPb2"}, "name": "RhPb₂ on AlGaAs₂(001)", "semiconductor": "AlGaAs2", "semiconductor_face": "(001)", "contact": "RhPb2", "contact_structure": "relaxed from COD 1524519", "contact_space_group": "I4/mcm", "spin": "none, so any magnetic order is left out", "terminating_element": null, "segregated_element": null, "method": "Periodic cells of alternating semiconductor and contact, each with two interfaces and its own orientation of the contact, which takes the strain. The learned potential PET-MAD chose each cell's endings and arrangement. Our DFT code then relaxed all but the semiconductor's middle in r²SCAN (PAW, 480 eV). A barrier joins r²SCAN's Fermi level to the bulk's HSE06 band edges through the electrostatic potential in that middle, with spin–orbit coupling in the valence edge. It and the interface energy are means of the cell's two interfaces. The interface energy is against the bulk semiconductor and the strained contact, whose strain energy is the learned potential's, at the chemical potentials given, which are in the middle of any range that is left free, and against the pure element for any added atoms. That with no reservoir has each cell at the potentials that favour it least, of those that the two crystals allow with the difference between the two mixed elements held as given. A relaxation has settled once its forces are under 0.12 eV/Å and the next step promises under 0.03 eV, or once they are under 0.35 eV/Å and two steps have gained under 0.03 eV.", "check_against_measurements": {"summary": "This method failed its comparison with measurements on such contacts. Against 47 published barriers of cleanly laid contacts on III–V crystals, nearly all pure metals and two on an antimony-covered face, it was 0.30 eV off (root mean square), and 0.19 eV too low on average. The difference between two contacts on one crystal was 0.22 eV off, which is worse than the 0.17 eV of predicting none, though the difference between two semiconductors under one metal did beat that. These compounds, the ordered alloys and interface energies are unchecked. So these values are this method's, and aren't known to be a real contact's.", "properties": {}}, "notes": ["arsenic's chemical potential is against its layers as r²SCAN relaxed them, which lie much further apart than in grey arsenic", "every interface is clean and at 0 K; the search lets the outer 3 to 4 Å of each crystal mix, which for a reactive metal can take up most or all of the contact, as that may be only 11 Å thick", "the search is short and can miss the lowest arrangement, and the barriers have no image lowering or band bending", "the k-mesh is shifted to leave out the zone's centre, so states at a band's very edge aren't sampled; a negative barrier means that the Fermi level lies in the band, and its size is rough", "VASP supplied the band edges' small steps from the k-mesh to the true extrema, and the spin–orbit shift", "the two mixed elements' chemical potentials differ as the energies of formation of AlAs and GaAs do, or as nearly as the contact allows", "AlGaAs₂ is an ordered crystal, which stands for the alloy with equal parts", "a parent compound's calculated gap is 0.2 to 0.4 eV too narrow, so this crystal's is probably narrower than the real alloy's"], "caution": "Some of these results are doubtful; see the notes after them.", "electron_barrier_eV": 1.04, "hole_barrier_eV": 0.7, "hse06_band_gap_eV": 1.74, "interface_energy_J_per_m2": 0.62, "interface_energy_with_no_reservoir_J_per_m2": 0.79, "values_are": "means over the cells", "cells_without_a_result": 0, "barrier_standard_error_eV": 0.08, "barrier_standard_error_is": "from the 0.14 eV by which such a contact's cells usually scatter", "chemical_potentials_against_the_elements_eV": {"Al": -0.79, "Ga": -0.45, "As": -0.45, "Rh": -0.17, "Pb": -0.08}, "cells": [{"contact_face": "(110)", "contact_strains_percent": [-0.5, -3.5], "area_angstrom2": 80.6, "formula": "Al20As46Ga21Pb38Rh12", "electron_barrier_eV": 1.06, "hole_barrier_eV": 0.68, "interface_energy_J_per_m2": 0.68, "k_mesh": [6, 2, 1], "largest_force_eV_per_angstrom": 0.119, "relaxation_settled": true, "thickest_mixed_layer_angstrom": 0.0, "contact_atoms": 50, "contact_atoms_over_3.6_angstrom_from_the_semiconductors": 40, "structure_from_the_learned_potential": {"lattice_angstrom": [[4.015, 4.015, 0.0], [-12.044, 8.029, 0.0], [1.535, -1.19, 41.335]], "species": ["Pb", "Pb", "Pb", "Pb", "Pb", "Pb", "Pb", "Pb", "Pb", "Pb", "Pb", "Pb", "Pb", "As", "As", "As", "As", "As", "As", "Al", "Al", "Al", "Al", "Al", "As", "As", "As", "As", "As", "Ga", "Ga", "Ga", "Ga", "Ga", "As", "As", "As", "As", "As", "Al", "Al", "Al", "Al", "Al", "As", "As", "As", "As", "As", "Ga", "Ga", "Ga", "Ga", "Ga", "As", "As", "As", "As", "As", "Al", "Al", "Al", "Al", "Al", "As", "As", "As", "As", "As", "Ga", "Ga", "Ga", "Ga", "Ga", "As", "As", "As", "As", "As", "Al", "Al", "Al", "Al", "Al", "As", "As", "As", "As", "As", "Ga", "Ga", "Ga", "Ga", "Ga", "As", "As", "As", "As", "As", "Ga", "Pb", "Pb", "Pb", "Pb", "Pb", "Pb", "Pb", "Pb", "Pb", "Pb", "Pb", "Pb", "Pb", "Rh", "Rh", "Rh", "Rh", "Rh", "Rh", "Pb", "Pb", "Pb", "Pb", "Pb", "Pb", "Pb", "Pb", "Pb", "Pb", "Pb", "Pb", "Rh", "Rh", "Rh", "Rh", "Rh", "Rh"], "cartesian_positions_angstrom": [[2.78, 4.701, -17.466], [-2.609, 6.016, -17.446], [-7.962, 7.352, -17.514], [-5.813, 5.115, -16.164], [-0.319, 3.817, -16.191], [-7.05, 10.487, -16.063], [-4.856, 8.179, -16.116], [-3.423, 2.896, -16.076], [-10.112, 9.577, -16.113], [0.002, 0.237, -13.258], [-7.94, 7.176, -13.296], [-4.035, 4.975, -13.195], [-0.053, 3.404, -13.045], [-4.005, 8.105, -12.678], [-9.936, 7.994, -11.456], [2.025, 4.013, -11.338], [-2.124, 4.055, -11.348], [-6.053, 8.017, -11.314], [-5.972, 4.073, -11.308], [-9.982, 10.002, -9.989], [-2.073, 2.021, -9.949], [-6.069, 10.084, -9.956], [-1.949, 6.024, -9.92], [-6.017, 6.047, -9.847], [0.005, 1.999, -8.598], [-8.035, 10.029, -8.508], [-3.977, 6.036, -8.51], [-8.067, 6.029, -8.522], [0.005, 6.026, -8.474], [-0.012, 0.019, -7.118], [0.011, 3.977, -7.11], [-8.04, 8.029, -7.08], [-4.014, 8.043, -7.083], [-3.998, 4.031, -7.07], [-10.053, 8.032, -5.671], [-2.002, 8.036, -5.665], [-6.024, 8.027, -5.666], [2.009, 4.012, -5.673], [-1.987, 4.01, -5.664], [-6.022, 10.037, -4.256], [-2.007, 6.022, -4.256], [-6.022, 6.022, -4.256], [-10.037, 10.037, -4.256], [-2.007, 2.007, -4.256], [-8.029, 6.022, -2.844], [0.0, 6.022, -2.844], [-4.015, 6.022, -2.844], [-8.029, 10.037, -2.844], [0.0, 2.007, -2.844], [-8.029, 8.029, -1.422], [-4.015, 4.015, -1.422], [-4.015, 8.029, -1.422], [0.0, 0.0, -1.422], [0.0, 4.015, -1.422], [-10.037, 8.029, 0.0], [-2.007, 8.029, 0.0], [-6.022, 8.029, 0.0], [2.007, 4.015, 0.0], [-2.007, 4.015, 0.0], [-6.022, 10.037, 1.411], [-2.007, 6.022, 1.411], [-6.022, 6.022, 1.411], [-10.037, 10.037, 1.411], [-2.007, 2.007, 1.411], [-8.029, 6.022, 2.822], [0.0, 6.022, 2.822], [-4.015, 6.022, 2.822], [-8.029, 10.037, 2.822], [0.0, 2.007, 2.822], [-8.029, 8.029, 4.245], [-4.015, 4.015, 4.245], [-4.015, 8.029, 4.245], [0.0, 0.0, 4.245], [0.0, 4.015, 4.245], [-10.033, 8.02, 5.675], [-2.011, 8.029, 5.667], [-6.021, 8.023, 5.676], [2.006, 4.015, 5.669], [-2.005, 4.009, 5.67], [2.009, 2.006, 7.072], [-2.006, 6.021, 7.072], [-2.006, 2.005, 7.085], [-5.993, 10.026, 7.092], [-6.039, 6.014, 7.09], [-8.021, 10.024, 8.477], [-0.006, 6.047, 8.496], [0.007, 2.01, 8.496], [-4.017, 5.998, 8.478], [-8.022, 5.987, 8.545], [3.945, 3.996, 9.893], [-0.112, 4.043, 9.894], [-8.063, 8.037, 9.922], [-4.087, 4.033, 9.946], [-4.033, 7.941, 9.954], [1.932, 3.975, 11.361], [-2.078, 4.001, 11.405], [-6.051, 8.038, 11.389], [-10.061, 8.016, 11.44], [-2.048, 8.014, 11.404], [-5.232, 10.01, 12.594], [-0.737, 1.962, 12.722], [-8.811, 10.058, 12.891], [-1.17, 6.005, 13.088], [-6.463, 6.032, 13.278], [-5.587, 9.248, 15.578], [-3.274, 7.085, 15.568], [-4.175, 4.051, 15.651], [1.165, 2.664, 15.646], [-2.013, 1.748, 15.691], [-8.666, 8.307, 15.716], [-7.776, 11.529, 16.954], [-1.069, 4.857, 17.008], [-6.428, 6.168, 17.077], [-1.728, 7.524, 18.041], [-0.386, 2.182, 18.054], [-7.101, 8.845, 18.097], [-3.743, 5.553, 18.063], [1.63, 4.185, 18.093], [-9.105, 6.792, 18.069], [-4.415, 8.178, 18.825], [-3.076, 2.858, 18.813], [-9.771, 9.51, 18.783], [-2.142, 5.908, 20.406], [-0.794, 0.578, 20.411], [-7.512, 7.254, 20.429], [-5.346, 5.088, 20.405], [0.028, 3.764, 20.416], [-6.683, 10.45, 20.435], [-3.079, 2.825, 22.092], [-9.742, 9.526, 22.056], [-4.422, 8.173, 22.064], [-3.754, 5.485, 22.736], [1.629, 4.19, 22.754], [-9.089, 6.848, 22.784], [-1.763, 7.502, 22.734], [-0.395, 2.18, 22.736], [-7.072, 8.859, 22.792]]}, "structure_relaxed_in_r2scan": {"lattice_angstrom": [[4.015, 4.015, 0.0], [-12.044, 8.029, 0.0], [1.579, -1.211, 41.292]], "species": ["Pb", "Pb", "Pb", "Pb", "Pb", "Pb", "Pb", "Pb", "Pb", "Pb", "Pb", "Pb", "Pb", "As", "As", "As", "As", "As", "As", "Al", "Al", "Al", "Al", "Al", "As", "As", "As", "As", "As", "Ga", "Ga", "Ga", "Ga", "Ga", "As", "As", "As", "As", "As", "Al", "Al", "Al", "Al", "Al", "As", "As", "As", "As", "As", "Ga", "Ga", "Ga", "Ga", "Ga", "As", "As", "As", "As", "As", "Al", "Al", "Al", "Al", "Al", "As", "As", "As", "As", "As", "Ga", "Ga", "Ga", "Ga", "Ga", "As", "As", "As", "As", "As", "Al", "Al", "Al", "Al", "Al", "As", "As", "As", "As", "As", "Ga", "Ga", "Ga", "Ga", "Ga", "As", "As", "As", "As", "As", "Ga", "Pb", "Pb", "Pb", "Pb", "Pb", "Pb", "Pb", "Pb", "Pb", "Pb", "Pb", "Pb", "Pb", "Rh", "Rh", "Rh", "Rh", "Rh", "Rh", "Pb", "Pb", "Pb", "Pb", "Pb", "Pb", "Pb", "Pb", "Pb", "Pb", "Pb", "Pb", "Rh", "Rh", "Rh", "Rh", "Rh", "Rh"], "cartesian_positions_angstrom": [[2.744, 4.696, -17.448], [-2.661, 6.017, -17.412], [-7.989, 7.371, -17.55], [-5.826, 5.108, -16.161], [-0.433, 3.78, -16.201], [-7.104, 10.43, -16.054], [-4.885, 8.211, -16.128], [-3.508, 2.898, -16.027], [-10.176, 9.657, -16.089], [0.031, 0.293, -13.248], [-7.944, 7.166, -13.255], [-4.022, 4.956, -13.17], [-0.027, 3.461, -13.043], [-3.984, 8.108, -12.65], [-9.927, 7.986, -11.426], [2.053, 4.004, -11.323], [-2.113, 4.039, -11.33], [-6.028, 8.012, -11.31], [-5.971, 4.054, -11.285], [-9.978, 9.994, -9.982], [-2.053, 2.006, -9.944], [-6.055, 10.072, -9.944], [-1.955, 6.006, -9.908], [-6.004, 6.036, -9.842], [0.014, 1.996, -8.581], [-8.029, 10.031, -8.497], [-3.971, 6.031, -8.485], [-8.057, 6.028, -8.506], [0.014, 6.022, -8.47], [-0.006, 0.016, -7.113], [0.016, 3.978, -7.107], [-8.037, 8.029, -7.08], [-4.012, 8.041, -7.077], [-3.997, 4.022, -7.068], [-10.049, 8.033, -5.672], [-2.002, 8.034, -5.664], [-6.024, 8.028, -5.666], [2.012, 4.013, -5.674], [-1.986, 4.01, -5.667], [-6.022, 10.037, -4.256], [-2.007, 6.022, -4.256], [-6.022, 6.022, -4.256], [-10.037, 10.037, -4.256], [-2.007, 2.007, -4.256], [-8.029, 6.022, -2.844], [0.0, 6.022, -2.844], [-4.015, 6.022, -2.844], [-8.029, 10.037, -2.844], [0.0, 2.007, -2.844], [-8.029, 8.029, -1.422], [-4.015, 4.015, -1.422], [-4.015, 8.029, -1.422], [0.0, 0.0, -1.422], [0.0, 4.015, -1.422], [-10.037, 8.029, 0.0], [-2.007, 8.029, 0.0], [-6.022, 8.029, 0.0], [2.007, 4.015, 0.0], [-2.007, 4.015, 0.0], [-6.022, 10.037, 1.411], [-2.007, 6.022, 1.411], [-6.022, 6.022, 1.411], [-10.037, 10.037, 1.411], [-2.007, 2.007, 1.411], [-8.029, 6.022, 2.822], [0.0, 6.022, 2.822], [-4.015, 6.022, 2.822], [-8.029, 10.037, 2.822], [0.0, 2.007, 2.822], [-8.029, 8.029, 4.245], [-4.015, 4.015, 4.245], [-4.015, 8.029, 4.245], [0.0, 0.0, 4.245], [0.0, 4.015, 4.245], [-10.033, 8.018, 5.67], [-2.008, 8.031, 5.666], [-6.019, 8.018, 5.67], [2.007, 4.019, 5.662], [-2.005, 4.014, 5.667], [2.016, 2.008, 7.064], [-2.002, 6.024, 7.079], [-2.002, 2.008, 7.082], [-5.985, 10.019, 7.087], [-6.023, 6.013, 7.097], [-8.012, 10.018, 8.462], [0.003, 6.054, 8.496], [0.015, 2.014, 8.48], [-4.004, 6.001, 8.496], [-8.012, 5.979, 8.539], [3.99, 3.995, 9.871], [-0.073, 4.043, 9.89], [-8.041, 8.031, 9.912], [-4.064, 4.032, 9.964], [-4.006, 7.954, 9.977], [1.98, 3.982, 11.288], [-2.035, 4.009, 11.386], [-6.043, 8.031, 11.367], [-10.046, 7.987, 11.38], [-2.016, 8.036, 11.424], [-5.297, 10.001, 12.628], [-0.801, 1.947, 12.753], [-8.981, 10.061, 12.927], [-1.206, 6.001, 13.133], [-6.485, 6.061, 13.298], [-5.612, 9.23, 15.534], [-3.3, 7.104, 15.527], [-4.123, 4.056, 15.654], [1.166, 2.652, 15.665], [-2.033, 1.735, 15.694], [-8.697, 8.299, 15.767], [-7.795, 11.536, 16.907], [-1.072, 4.879, 16.985], [-6.438, 6.165, 17.066], [-1.739, 7.536, 17.985], [-0.394, 2.19, 18.003], [-7.072, 8.821, 18.098], [-3.777, 5.596, 18.045], [1.61, 4.202, 18.156], [-9.092, 6.745, 18.091], [-4.41, 8.166, 18.824], [-3.079, 2.885, 18.775], [-9.76, 9.512, 18.743], [-2.152, 5.907, 20.395], [-0.798, 0.595, 20.391], [-7.537, 7.246, 20.422], [-5.357, 5.102, 20.374], [0.028, 3.796, 20.414], [-6.695, 10.483, 20.421], [-3.118, 2.814, 22.125], [-9.76, 9.511, 22.05], [-4.433, 8.194, 21.999], [-3.763, 5.501, 22.729], [1.684, 4.159, 22.815], [-9.078, 6.817, 22.894], [-1.803, 7.54, 22.69], [-0.434, 2.22, 22.64], [-7.086, 8.857, 22.704]]}}, {"contact_face": "(110)", "contact_strains_percent": [2.7, -6.5], "area_angstrom2": 80.6, "formula": "Al20As44Ga25Pb29Rh19", "electron_barrier_eV": 1.06, "hole_barrier_eV": 0.68, "interface_energy_J_per_m2": 0.57, "rough_electron_barriers_at_the_semiconductors_upper_and_lower_faces_from_the_field_in_its_middle_eV": [1.0, 1.11], "k_mesh": [6, 2, 1], "largest_force_eV_per_angstrom": 0.111, "relaxation_settled": true, "thickest_mixed_layer_angstrom": 1.2, "contact_atoms": 48, "contact_atoms_over_3.6_angstrom_from_the_semiconductors": 23, "structure_from_the_learned_potential": {"lattice_angstrom": [[4.015, 4.015, 0.0], [-12.044, 8.029, 0.0], [-7.117, 1.809, 38.161]], "species": ["Pb", "Pb", "Pb", "Pb", "Pb", "Pb", "Pb", "Pb", "Rh", "Pb", "Rh", "Rh", "Rh", "Rh", "Rh", "Ga", "Pb", "Pb", "Ga", "Rh", "Ga", "Ga", "Ga", "As", "As", "As", "As", "As", "Al", "Al", "Al", "Al", "Al", "As", "As", "As", "As", "As", "Ga", "Ga", "Ga", "Ga", "Ga", "As", "As", "As", "As", "As", "Al", "Al", "Al", "Al", "Al", "As", "As", "As", "As", "As", "Ga", "Ga", "Ga", "Ga", "Ga", "As", "As", "As", "As", "As", "Al", "Al", "Al", "Al", "Al", "As", "As", "As", "As", "As", "Ga", "Ga", "Ga", "Ga", "Ga", "As", "As", "As", "As", "As", "Al", "Al", "Al", "Al", "Al", "As", "As", "As", "As", "As", "Ga", "Ga", "Ga", "Ga", "Ga", "As", "As", "As", "As", "Pb", "Pb", "Pb", "Rh", "Rh", "Rh", "Rh", "Rh", "Rh", "Pb", "Pb", "Pb", "Pb", "Pb", "Pb", "Pb", "Pb", "Pb", "Pb", "Pb", "Pb", "Rh", "Rh", "Rh", "Rh", "Rh", "Rh", "Pb", "Pb", "Pb"], "cartesian_positions_angstrom": [[0.392, 2.81, -17.465], [-7.335, 6.381, -17.398], [-1.877, 5.096, -17.405], [-4.964, 4.182, -17.336], [3.344, 3.71, -17.25], [-6.396, 9.496, -17.242], [-4.015, 7.463, -15.851], [-9.546, 8.479, -15.639], [-0.517, 4.169, -15.282], [-2.707, 2.249, -15.189], [-0.135, 1.204, -14.986], [-6.819, 7.665, -14.956], [-3.427, 4.921, -14.922], [-1.482, 7.026, -14.703], [-7.752, 10.424, -14.601], [-5.795, 5.533, -14.35], [1.586, 3.118, -13.936], [-4.985, 9.911, -13.787], [-1.539, 5.035, -13.284], [-4.165, 7.407, -13.079], [-7.789, 8.687, -12.802], [-11.79, 8.097, -12.781], [-4.308, 4.035, -12.676], [-2.4, 7.969, -11.4], [-9.792, 8.086, -11.363], [-5.873, 7.979, -11.38], [2.203, 3.993, -11.357], [-2.278, 4.028, -11.236], [-5.894, 10.027, -9.959], [-1.995, 1.958, -9.958], [-6.125, 5.981, -9.959], [-9.945, 10.062, -9.911], [-2.123, 6.054, -9.873], [-0.024, 6.024, -8.561], [0.031, 2.014, -8.553], [-7.934, 10.044, -8.536], [-4.118, 6.016, -8.498], [-8.02, 6.041, -8.447], [-12.019, 8.039, -7.111], [-0.002, 4.019, -7.112], [-4.027, 4.001, -7.096], [-4.04, 8.019, -7.071], [-8.009, 8.068, -7.07], [-10.029, 8.041, -5.664], [-2.015, 8.017, -5.665], [-6.023, 8.034, -5.636], [2.016, 4.016, -5.687], [-2.008, 4.011, -5.678], [-6.022, 10.037, -4.256], [-2.007, 6.022, -4.256], [-6.022, 6.022, -4.256], [-10.037, 10.037, -4.256], [-2.007, 2.007, -4.256], [-8.029, 6.022, -2.844], [0.0, 6.022, -2.844], [-4.015, 6.022, -2.844], [-8.029, 10.037, -2.844], [0.0, 2.007, -2.844], [-8.029, 8.029, -1.422], [-4.015, 4.015, -1.422], [-4.015, 8.029, -1.422], [0.0, 0.0, -1.422], [0.0, 4.015, -1.422], [-10.037, 8.029, 0.0], [-2.007, 8.029, 0.0], [-6.022, 8.029, 0.0], [2.007, 4.015, 0.0], [-2.007, 4.015, 0.0], [-6.022, 10.037, 1.411], [-2.007, 6.022, 1.411], [-6.022, 6.022, 1.411], [-10.037, 10.037, 1.411], [-2.007, 2.007, 1.411], [-8.029, 6.022, 2.822], [0.0, 6.022, 2.822], [-4.015, 6.022, 2.822], [-8.029, 10.037, 2.822], [0.0, 2.007, 2.822], [-8.029, 8.029, 4.245], [-4.015, 4.015, 4.245], [-4.015, 8.029, 4.245], [0.0, 0.0, 4.245], [0.0, 4.015, 4.245], [-10.033, 8.078, 5.656], [-2.006, 7.956, 5.647], [-6.014, 8.034, 5.685], [2.008, 4.02, 5.708], [-2.02, 4.001, 5.682], [-5.993, 5.947, 7.004], [-5.997, 10.104, 7.044], [-2.078, 2.02, 7.118], [-10.001, 10.045, 7.124], [-2.022, 5.98, 7.122], [-7.98, 6.032, 8.393], [-0.023, 2.052, 8.484], [-4.06, 5.935, 8.512], [-7.943, 10.048, 8.554], [-0.071, 6.03, 8.609], [-4.458, 8.023, 9.713], [-7.248, 7.996, 9.763], [3.907, 4.07, 9.876], [-0.096, 3.991, 10.012], [-4.242, 4.031, 10.094], [1.987, 4.027, 11.415], [-2.127, 3.759, 11.493], [-2.61, 8.284, 11.433], [-8.699, 7.266, 11.62], [0.984, 1.124, 12.27], [-5.697, 8.034, 12.458], [-0.635, 6.234, 12.732], [-1.896, 1.832, 12.957], [-7.412, 5.893, 13.1], [2.575, 3.084, 13.594], [-3.012, 7.232, 13.648], [-8.688, 8.395, 13.723], [-2.449, 4.431, 13.845], [-6.774, 10.518, 14.21], [-5.014, 5.237, 14.24], [0.042, 3.49, 14.405], [-0.815, 0.594, 15.905], [-7.381, 7.309, 15.893], [-4.34, 8.232, 15.917], [-3.062, 2.879, 16.067], [-9.779, 9.501, 16.074], [-2.032, 6.02, 16.109], [-5.2, 5.162, 17.51], [0.075, 3.744, 17.593], [-6.585, 10.367, 17.465], [-7.892, 5.773, 18.187], [-2.609, 4.425, 18.54], [2.778, 3.052, 18.415], [-3.207, 7.114, 18.439], [-1.911, 1.732, 18.368], [-8.553, 8.423, 18.498], [-5.863, 7.796, 19.376], [-0.553, 6.431, 19.314], [0.752, 1.016, 19.176]]}, "structure_relaxed_in_r2scan": {"lattice_angstrom": [[4.015, 4.015, 0.0], [-12.044, 8.029, 0.0], [-7.098, 1.83, 38.173]], "species": ["Pb", "Pb", "Pb", "Pb", "Pb", "Pb", "Pb", "Pb", "Rh", "Pb", "Rh", "Rh", "Rh", "Rh", "Rh", "Ga", "Pb", "Pb", "Ga", "Rh", "Ga", "Ga", "Ga", "As", "As", "As", "As", "As", "Al", "Al", "Al", "Al", "Al", "As", "As", "As", "As", "As", "Ga", "Ga", "Ga", "Ga", "Ga", "As", "As", "As", "As", "As", "Al", "Al", "Al", "Al", "Al", "As", "As", "As", "As", "As", "Ga", "Ga", "Ga", "Ga", "Ga", "As", "As", "As", "As", "As", "Al", "Al", "Al", "Al", "Al", "As", "As", "As", "As", "As", "Ga", "Ga", "Ga", "Ga", "Ga", "As", "As", "As", "As", "As", "Al", "Al", "Al", "Al", "Al", "As", "As", "As", "As", "As", "Ga", "Ga", "Ga", "Ga", "Ga", "As", "As", "As", "As", "Pb", "Pb", "Pb", "Rh", "Rh", "Rh", "Rh", "Rh", "Rh", "Pb", "Pb", "Pb", "Pb", "Pb", "Pb", "Pb", "Pb", "Pb", "Pb", "Pb", "Pb", "Rh", "Rh", "Rh", "Rh", "Rh", "Rh", "Pb", "Pb", "Pb"], "cartesian_positions_angstrom": [[0.374, 2.799, -17.534], [-7.39, 6.308, -17.425], [-1.93, 5.028, -17.418], [-5.073, 4.119, -17.322], [3.323, 3.702, -17.272], [-6.436, 9.443, -17.259], [-4.161, 7.275, -15.811], [-9.535, 8.578, -15.776], [-0.527, 4.102, -15.29], [-2.69, 2.148, -15.273], [-0.073, 1.151, -14.97], [-6.869, 7.565, -14.952], [-3.521, 4.773, -14.96], [-1.604, 6.926, -14.71], [-7.808, 10.386, -14.566], [-6.04, 5.336, -14.297], [1.543, 3.077, -13.912], [-5.112, 10.01, -13.984], [-1.604, 4.957, -13.328], [-3.966, 7.826, -13.058], [-7.778, 8.642, -12.792], [-11.769, 8.085, -12.763], [-4.279, 3.9, -12.741], [-2.259, 8.059, -11.329], [-9.775, 8.086, -11.342], [-5.808, 8.074, -11.387], [2.236, 3.998, -11.345], [-2.243, 4.013, -11.233], [-5.891, 10.058, -9.927], [-1.988, 1.958, -9.944], [-6.052, 6.07, -9.944], [-9.925, 10.071, -9.902], [-2.114, 6.055, -9.886], [-0.018, 6.02, -8.555], [0.043, 2.013, -8.547], [-7.927, 10.055, -8.506], [-4.078, 6.035, -8.468], [-7.986, 6.074, -8.445], [-12.012, 8.049, -7.098], [0.002, 4.019, -7.112], [-4.02, 3.999, -7.095], [-4.015, 8.048, -7.071], [-7.999, 8.076, -7.056], [-10.022, 8.042, -5.659], [-2.003, 8.023, -5.662], [-6.006, 8.039, -5.641], [2.018, 4.018, -5.687], [-2.004, 4.011, -5.679], [-6.022, 10.037, -4.256], [-2.007, 6.022, -4.256], [-6.022, 6.022, -4.256], [-10.037, 10.037, -4.256], [-2.007, 2.007, -4.256], [-8.029, 6.022, -2.844], [0.0, 6.022, -2.844], [-4.015, 6.022, -2.844], [-8.029, 10.037, -2.844], [0.0, 2.007, -2.844], [-8.029, 8.029, -1.422], [-4.015, 4.015, -1.422], [-4.015, 8.029, -1.422], [0.0, 0.0, -1.422], [0.0, 4.015, -1.422], [-10.037, 8.029, 0.0], [-2.007, 8.029, 0.0], [-6.022, 8.029, 0.0], [2.007, 4.015, 0.0], [-2.007, 4.015, 0.0], [-6.022, 10.037, 1.411], [-2.007, 6.022, 1.411], [-6.022, 6.022, 1.411], [-10.037, 10.037, 1.411], [-2.007, 2.007, 1.411], [-8.029, 6.022, 2.822], [0.0, 6.022, 2.822], [-4.015, 6.022, 2.822], [-8.029, 10.037, 2.822], [0.0, 2.007, 2.822], [-8.029, 8.029, 4.245], [-4.015, 4.015, 4.245], [-4.015, 8.029, 4.245], [0.0, 0.0, 4.245], [0.0, 4.015, 4.245], [-10.034, 8.092, 5.647], [-2.009, 7.97, 5.643], [-6.013, 8.045, 5.677], [2.006, 4.036, 5.696], [-2.017, 4.014, 5.673], [-6.0, 5.961, 7.006], [-5.991, 10.121, 7.037], [-2.066, 2.035, 7.116], [-10.002, 10.062, 7.119], [-2.029, 5.995, 7.117], [-7.977, 6.084, 8.399], [-0.02, 2.073, 8.479], [-4.064, 5.966, 8.499], [-7.94, 10.075, 8.526], [-0.067, 6.058, 8.595], [-4.465, 8.074, 9.709], [-7.25, 8.053, 9.799], [3.928, 4.082, 9.885], [-0.108, 4.022, 10.003], [-4.266, 4.065, 10.084], [1.972, 4.053, 11.386], [-2.137, 3.762, 11.471], [-2.588, 8.255, 11.405], [-8.696, 7.315, 11.631], [0.98, 1.153, 12.264], [-5.575, 7.94, 12.526], [-0.588, 6.162, 12.753], [-1.844, 1.843, 12.942], [-7.397, 5.892, 13.027], [2.559, 3.094, 13.54], [-2.957, 7.2, 13.649], [-8.774, 8.36, 13.796], [-2.431, 4.409, 13.835], [-6.839, 10.446, 14.126], [-5.019, 5.162, 14.279], [0.035, 3.421, 14.469], [-0.857, 0.516, 15.897], [-7.389, 7.316, 15.925], [-4.326, 8.217, 15.89], [-3.068, 2.822, 16.001], [-9.854, 9.424, 16.135], [-2.014, 5.997, 16.098], [-5.219, 5.172, 17.477], [0.069, 3.677, 17.614], [-6.622, 10.364, 17.42], [-7.954, 5.723, 18.173], [-2.63, 4.391, 18.598], [2.757, 3.005, 18.437], [-3.189, 7.072, 18.382], [-1.923, 1.703, 18.26], [-8.524, 8.391, 18.531], [-5.854, 7.797, 19.376], [-0.552, 6.426, 19.235], [0.718, 0.951, 19.243]]}}, {"contact_face": "(001)", "contact_strains_percent": [-5.6, -5.6], "area_angstrom2": 80.6, "formula": "Al20As45Ga24Pb32Rh17", "electron_barrier_eV": 1.01, "hole_barrier_eV": 0.73, "interface_energy_J_per_m2": 0.6, "rough_electron_barriers_at_the_semiconductors_upper_and_lower_faces_from_the_field_in_its_middle_eV": [0.95, 1.07], "k_mesh": [4, 4, 1], "largest_force_eV_per_angstrom": 0.073, "relaxation_settled": true, "thickest_mixed_layer_angstrom": 0.0, "contact_atoms": 49, "contact_atoms_over_3.6_angstrom_from_the_semiconductors": 32, "structure_from_the_learned_potential": {"lattice_angstrom": [[4.015, 8.029, 0.0], [-8.029, 4.015, 0.0], [-2.552, 2.298, 39.245]], "species": ["Rh", "Rh", "Rh", "Rh", "Pb", "Pb", "Pb", "Pb", "Pb", "Pb", "Pb", "Pb", "Rh", "Rh", "Ga", "Ga", "Ga", "As", "As", "As", "As", "As", "Al", "Al", "Al", "Al", "Al", "As", "As", "As", "As", "As", "Ga", "Ga", "Ga", "Ga", "Ga", "As", "As", "As", "As", "As", "Al", "Al", "Al", "Al", "Al", "As", "As", "As", "As", "As", "Ga", "Ga", "Ga", "Ga", "Ga", "As", "As", "As", "As", "As", "Al", "Al", "Al", "Al", "Al", "As", "As", "As", "As", "As", "Ga", "Ga", "Ga", "Ga", "Ga", "As", "As", "As", "As", "As", "Al", "Al", "Al", "Al", "Al", "As", "As", "As", "As", "As", "Ga", "Ga", "Ga", "Ga", "Ga", "As", "As", "As", "As", "As", "Ga", "Rh", "Pb", "Pb", "Rh", "Pb", "Pb", "Pb", "Pb", "Pb", "Pb", "Rh", "Rh", "Rh", "Rh", "Rh", "Pb", "Pb", "Pb", "Pb", "Pb", "Pb", "Pb", "Pb", "Rh", "Rh", "Rh", "Rh", "Pb", "Pb", "Pb", "Pb", "Pb", "Pb", "Pb", "Pb"], "cartesian_positions_angstrom": [[-0.684, 2.213, -16.758], [1.368, 6.185, -16.792], [-2.605, 8.35, -16.708], [-4.652, 4.211, -16.668], [-0.162, 4.483, -15.176], [2.633, 7.98, -15.112], [-2.82, 2.749, -15.108], [-4.884, 8.732, -15.096], [-0.596, 7.554, -14.936], [-2.062, 10.494, -14.968], [-3.394, 5.884, -14.67], [-6.632, 5.66, -14.716], [-4.207, 3.342, -12.868], [-3.739, 11.556, -12.968], [-0.045, 4.015, -12.506], [-4.029, 9.207, -12.369], [0.093, 9.011, -12.369], [2.266, 8.04, -11.488], [-2.258, 3.924, -11.448], [-2.02, 8.071, -11.39], [-5.996, 3.924, -11.322], [2.027, 4.075, -11.263], [-2.078, 6.001, -10.028], [-1.917, 1.969, -9.95], [-5.982, 5.986, -9.949], [1.949, 6.133, -9.908], [-1.998, 10.013, -9.838], [-0.077, 6.05, -8.557], [0.05, 2.018, -8.518], [-4.004, 6.016, -8.523], [0.064, 10.005, -8.521], [-4.05, 10.052, -8.499], [0.008, 4.036, -7.116], [-3.987, 3.994, -7.105], [-4.03, 8.038, -7.094], [-0.019, 8.029, -7.083], [0.008, 0.009, -7.079], [-6.001, 4.013, -5.672], [1.999, 4.018, -5.668], [2.004, 8.027, -5.666], [-1.992, 4.017, -5.671], [-2.022, 8.031, -5.663], [-2.007, 10.037, -4.256], [-6.022, 6.022, -4.256], [2.007, 6.022, -4.256], [-2.007, 2.007, -4.256], [-2.007, 6.022, -4.256], [0.0, 10.037, -2.844], [-4.015, 6.022, -2.844], [-4.015, 10.037, -2.844], [0.0, 2.007, -2.844], [0.0, 6.022, -2.844], [-4.015, 4.015, -1.422], [-4.015, 8.029, -1.422], [0.0, 0.0, -1.422], [0.0, 4.015, -1.422], [0.0, 8.029, -1.422], [-6.022, 4.015, 0.0], [2.007, 4.015, 0.0], [2.007, 8.029, 0.0], [-2.007, 4.015, 0.0], [-2.007, 8.029, 0.0], [-2.007, 10.037, 1.411], [-6.022, 6.022, 1.411], [2.007, 6.022, 1.411], [-2.007, 2.007, 1.411], [-2.007, 6.022, 1.411], [0.0, 10.037, 2.822], [-4.015, 6.022, 2.822], [-4.015, 10.037, 2.822], [0.0, 2.007, 2.822], [0.0, 6.022, 2.822], [-4.015, 4.015, 4.245], [-4.015, 8.029, 4.245], [0.0, 0.0, 4.245], [0.0, 4.015, 4.245], [0.0, 8.029, 4.245], [-6.018, 4.021, 5.67], [2.016, 4.017, 5.674], [2.009, 8.027, 5.688], [-2.014, 4.019, 5.669], [-2.009, 8.004, 5.672], [-1.993, 2.022, 7.08], [-2.013, 10.025, 7.046], [-5.987, 6.027, 7.085], [1.983, 6.012, 7.1], [-2.035, 6.008, 7.104], [-0.009, 9.996, 8.469], [-4.005, 10.031, 8.465], [0.037, 2.121, 8.479], [-4.016, 5.967, 8.573], [-0.044, 5.976, 8.537], [0.059, 0.078, 9.766], [-4.021, 8.03, 9.916], [-3.979, 3.892, 9.965], [0.007, 4.036, 10.074], [-0.025, 8.004, 9.897], [-6.051, 4.038, 11.297], [2.089, 4.414, 11.457], [-2.019, 3.538, 11.474], [-2.021, 8.037, 11.392], [2.084, 8.024, 11.192], [-3.039, 10.098, 12.377], [-2.23, 1.572, 12.952], [-2.429, 5.77, 13.031], [-5.868, 6.187, 13.116], [2.539, 6.38, 12.872], [0.077, 7.881, 14.095], [1.177, 4.894, 14.826], [3.759, 8.217, 14.493], [-3.545, 8.608, 14.872], [-4.752, 3.002, 14.529], [-1.59, 3.196, 15.079], [-4.138, 5.834, 15.134], [-1.247, 5.92, 15.511], [1.018, 2.272, 15.658], [2.906, 6.412, 16.399], [-1.209, 8.754, 16.376], [0.488, 10.33, 17.788], [2.422, 4.108, 17.841], [-2.838, 6.752, 17.664], [3.277, 8.931, 17.713], [-0.867, 4.226, 17.991], [-2.886, 10.208, 17.943], [-5.442, 4.902, 17.536], [0.535, 7.018, 17.648], [0.813, 2.509, 19.408], [-1.185, 8.488, 19.378], [-3.247, 4.52, 19.447], [2.792, 6.496, 19.432], [4.491, 8.224, 20.956], [-1.528, 6.158, 20.917], [1.187, 4.845, 21.164], [-0.869, 10.843, 20.933], [-4.912, 6.192, 20.95], [1.151, 8.194, 20.93], [-1.514, 2.85, 21.136], [-3.551, 8.877, 21.019]]}, "structure_relaxed_in_r2scan": {"lattice_angstrom": [[4.015, 8.029, 0.0], [-8.029, 4.015, 0.0], [-2.567, 2.297, 39.222]], "species": ["Rh", "Rh", "Rh", "Rh", "Pb", "Pb", "Pb", "Pb", "Pb", "Pb", "Pb", "Pb", "Rh", "Rh", "Ga", "Ga", "Ga", "As", "As", "As", "As", "As", "Al", "Al", "Al", "Al", "Al", "As", "As", "As", "As", "As", "Ga", "Ga", "Ga", "Ga", "Ga", "As", "As", "As", "As", "As", "Al", "Al", "Al", "Al", "Al", "As", "As", "As", "As", "As", "Ga", "Ga", "Ga", "Ga", "Ga", "As", "As", "As", "As", "As", "Al", "Al", "Al", "Al", "Al", "As", "As", "As", "As", "As", "Ga", "Ga", "Ga", "Ga", "Ga", "As", "As", "As", "As", "As", "Al", "Al", "Al", "Al", "Al", "As", "As", "As", "As", "As", "Ga", "Ga", "Ga", "Ga", "Ga", "As", "As", "As", "As", "As", "Ga", "Rh", "Pb", "Pb", "Rh", "Pb", "Pb", "Pb", "Pb", "Pb", "Pb", "Rh", "Rh", "Rh", "Rh", "Rh", "Pb", "Pb", "Pb", "Pb", "Pb", "Pb", "Pb", "Pb", "Rh", "Rh", "Rh", "Rh", "Pb", "Pb", "Pb", "Pb", "Pb", "Pb", "Pb", "Pb"], "cartesian_positions_angstrom": [[-0.716, 2.224, -16.728], [1.4, 6.186, -16.822], [-2.589, 8.389, -16.72], [-4.633, 4.201, -16.635], [-0.18, 4.511, -15.209], [2.693, 7.931, -15.081], [-2.826, 2.72, -15.05], [-4.916, 8.639, -15.115], [-0.559, 7.595, -14.97], [-2.109, 10.532, -14.959], [-3.339, 5.881, -14.682], [-6.627, 5.712, -14.69], [-4.253, 3.326, -12.83], [-3.739, 11.601, -12.864], [-0.049, 3.994, -12.52], [-4.031, 9.193, -12.46], [0.08, 8.975, -12.401], [2.243, 8.043, -11.465], [-2.262, 3.926, -11.445], [-2.036, 8.072, -11.379], [-5.996, 3.93, -11.254], [2.034, 4.079, -11.264], [-2.077, 6.0, -10.03], [-1.923, 1.974, -9.952], [-5.986, 6.011, -9.933], [1.942, 6.12, -9.913], [-1.994, 9.995, -9.82], [-0.079, 6.04, -8.548], [0.042, 2.021, -8.508], [-4.002, 6.017, -8.512], [0.067, 10.0, -8.504], [-4.059, 10.049, -8.493], [0.005, 4.035, -7.111], [-3.99, 3.994, -7.103], [-4.033, 8.035, -7.092], [-0.017, 8.018, -7.081], [0.003, 0.006, -7.082], [-6.007, 4.014, -5.674], [1.998, 4.016, -5.666], [2.002, 8.025, -5.665], [-1.994, 4.017, -5.669], [-2.023, 8.032, -5.664], [-2.007, 10.037, -4.256], [-6.022, 6.022, -4.256], [2.007, 6.022, -4.256], [-2.007, 2.007, -4.256], [-2.007, 6.022, -4.256], [0.0, 10.037, -2.844], [-4.015, 6.022, -2.844], [-4.015, 10.037, -2.844], [0.0, 2.007, -2.844], [0.0, 6.022, -2.844], [-4.015, 4.015, -1.422], [-4.015, 8.029, -1.422], [0.0, 0.0, -1.422], [0.0, 4.015, -1.422], [0.0, 8.029, -1.422], [-6.022, 4.015, 0.0], [2.007, 4.015, 0.0], [2.007, 8.029, 0.0], [-2.007, 4.015, 0.0], [-2.007, 8.029, 0.0], [-2.007, 10.037, 1.411], [-6.022, 6.022, 1.411], [2.007, 6.022, 1.411], [-2.007, 2.007, 1.411], [-2.007, 6.022, 1.411], [0.0, 10.037, 2.822], [-4.015, 6.022, 2.822], [-4.015, 10.037, 2.822], [0.0, 2.007, 2.822], [0.0, 6.022, 2.822], [-4.015, 4.015, 4.245], [-4.015, 8.029, 4.245], [0.0, 0.0, 4.245], [0.0, 4.015, 4.245], [0.0, 8.029, 4.245], [-6.018, 4.014, 5.668], [2.014, 4.007, 5.668], [2.009, 8.02, 5.681], [-2.016, 4.02, 5.662], [-2.01, 8.006, 5.663], [-1.993, 2.018, 7.075], [-2.01, 10.018, 7.053], [-5.984, 6.019, 7.092], [1.985, 6.002, 7.099], [-2.034, 6.01, 7.102], [-0.001, 9.978, 8.463], [-4.008, 10.018, 8.464], [0.032, 2.111, 8.474], [-4.008, 5.971, 8.577], [-0.044, 5.978, 8.524], [0.028, 0.065, 9.765], [-4.015, 8.031, 9.943], [-3.961, 3.882, 9.954], [0.005, 4.038, 10.066], [-0.006, 7.99, 9.915], [-6.057, 4.001, 11.233], [2.069, 4.402, 11.454], [-2.009, 3.525, 11.45], [-1.996, 8.058, 11.4], [2.078, 7.985, 11.22], [-2.978, 10.115, 12.43], [-2.189, 1.593, 12.918], [-2.396, 5.765, 13.023], [-5.824, 6.148, 13.051], [2.567, 6.313, 12.908], [0.11, 7.939, 14.15], [1.157, 4.87, 14.834], [3.766, 8.217, 14.458], [-3.596, 8.596, 14.895], [-4.732, 3.053, 14.569], [-1.601, 3.2, 15.106], [-4.148, 5.83, 15.108], [-1.246, 5.942, 15.462], [1.047, 2.24, 15.548], [2.865, 6.458, 16.364], [-1.27, 8.759, 16.363], [0.453, 10.353, 17.788], [2.414, 4.158, 17.881], [-2.823, 6.738, 17.633], [3.279, 8.963, 17.71], [-0.881, 4.228, 18.014], [-2.899, 10.23, 17.932], [-5.444, 4.963, 17.516], [0.526, 7.047, 17.641], [0.836, 2.525, 19.404], [-1.185, 8.476, 19.38], [-3.253, 4.547, 19.464], [2.78, 6.498, 19.447], [4.502, 8.242, 20.93], [-1.535, 6.154, 20.903], [1.177, 4.843, 21.199], [-0.862, 10.852, 20.921], [-4.913, 6.203, 20.97], [1.156, 8.219, 20.9], [-1.523, 2.871, 21.164], [-3.556, 8.887, 20.995]]}}], "notes_on_the_results": {"notes": ["in cell 1 the two interfaces together are rich in the semiconductor's anions, as the search could choose among a face's endings and add atoms; a real contact with fewer to draw on could have another barrier", "the search could add or remove atoms at the chemical potentials given, as if from a reservoir, and the interface energy includes what that gained; had the two crystals been their only source, with pure elements left over or the alloy's proportions shifted, the same cells would give 0.79 J/m², or less if those elements reacted in turn", "along (001) this ordered alloy is a stack of pure planes, and the search tried only three of each face's four endings, so which parent compound's layer meets the contact, and a surplus of up to a plane, may come from that limit or from only a slight preference"]}, "run_times": ["structure search with the learned potential PET-MAD, 3 runs (137 to 138 atoms): 508 to 667 s each on 16 vCPUs (AMD EPYC).", "r²SCAN relaxation in our DFT code, 3 runs (137 to 138 atoms): 186 to 262 s each on 16 vCPUs (AMD EPYC, Intel Xeon).", "r²SCAN single point in our DFT code (137 atoms): 1,357 s on 16 vCPUs (Intel Xeon).", "r²SCAN single point in our DFT code (137 atoms): 193 s on 16 vCPUs (AMD EPYC).", "r²SCAN single point in our DFT code (138 atoms): 146 s on 60 vCPUs (AMD EPYC)."]}